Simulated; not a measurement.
{"formula": "Na2PbTeO6", "space_group": "Pnn2", "property": "refractive index and optical absorption", "method": {"name": "r²SCAN by independent particles, moved to HSE06's gap, without excitons, local fields, phonons or spin–orbit coupling", "program": "dft", "known_error": "In our tests on 54 crystals with direct gaps over 1.2 eV, it missed the refractive index measured below the gap by 3% on average, while Abbe numbers were about a quarter too high, and absorption near the edge was often only half the measured."}, "notes": ["If p, d or f levels of Pb and Te form a band edge, spin–orbit coupling mixes them, which can brighten a weak or forbidden transition, though not one that parity forbids, and can shrink the spread between polarisations.", "The onsets share the error of HSE06's gap. In our tests on 150 semiconductors to which it gave 1 to 4 eV, HSE06 missed the measured gap by 0.3 eV on average, and was up to about 1 eV too narrow in ionic ones.", "The remaining notes are on the crystal's structure and ground state.", "The gap in r²SCAN is typically 20 to 30% too narrow, by our tests."], "values": {"refractive_index_at_long_wavelengths": 1.94, "electronic_permittivity": 3.77, "refractive_index_at_589_nm": 2.01, "refractive_index_at_589_nm_by_polarisation": {"along a": 2.05, "along b": 1.99, "along c": 2.0}, "birefringence_at_long_wavelengths": 0.062, "birefringence_at_589_nm": 0.064, "abbe_number": null, "onset_of_direct_absorption_at_1_per_μm_eV": 3.31, "onset_above_band_gap_eV": 0.68, "onset_of_direct_absorption_at_10_per_μm_eV": 3.8, "direct_absorption_at_589_nm_per_μm": 0, "efficiency_of_an_ideal_solar_cell_0.5_μm_thick_by_direct_absorption_percent": 2.7}, "structure": {"cell": {"a": 5.479, "b": 5.527, "c": 8.688}, "sites": [["Na", "2a", 0, 0, 0], ["Na", "2b", 0, 0.5, 0.1341], ["Pb", "2a", 0, 0, 0.4166], ["Te", "2b", 0, 0.5, 0.7197], ["O", "4c", 0.1435, 0.2796, 0.5706], ["O", "4c", 0.1591, 0.3163, 0.8854], ["O", "4c", 0.2058, 0.1872, 0.2263]], "relaxed_in": "r²SCAN", "starting_structure": "a guess, made by putting other elements into another crystal's structure, and relaxing or resizing it with learned potentials"}, "ground_state": {"method": "r²SCAN", "program": "dft", "energy_above_hull_meV_per_atom": 0, "magnetic_order": "none"}, "notes_on_the_results": {"notes": ["Every transition is moved up by 1.00 eV, which makes the least direct gap 2.63 eV, as in HSE06. That is also its band gap.", "The transition across r²SCAN's least direct gap, at Γ, is forbidden or nearly so: its Kane energy 2|p|²/m is under 0.01 eV. The first transition at that point whose mean Kane energy is 1 eV or more lies 0.69 eV higher.", "Direct absorption that is under 1 per μm, but can still matter in a thick piece, begins at the least direct gap of 2.63 eV.", "Some polarisation reaches 1 per μm at 3.22 eV, and at 3.44 eV all of them do, a spread of 0.22 eV. By axis, it is first reached at 3.38 eV along a, 3.44 eV along b and 3.22 eV along c.", "Up to 10 eV, the mean ε₂, smoothed by 0.1 eV, has peaks of 2.9 at 4.9 eV, 2.8 at 6.8 eV and 3.5 at 9.5 eV.", "The mean index rises by 0.0650 from 656 to 486 nm, for an Abbe number of 15.6, which doesn't count, since the crystal absorbs at or near those wavelengths.", "Sunlight (AM1.5G) offers 4.7 mA/cm² above the band gap of 2.63 eV, of which a film 500 nm thick on a mirror, with no reflection at its front, absorbs 1.3. With only the radiative loss of a perfect absorber with that gap, a film's efficiency would be 2.7%."]}, "run_times": {"this_property": ["HSE06 single point with band energies (20 atoms, 54 k-points, bands at 7 k-points): 94 s on 16 vCPUs (Intel Xeon).", "r²SCAN single point with independent-particle optics (20 atoms, 72 k-points, 36-point k-mesh for the optics, 142 bands, k·p interpolation between the k-points): 90 s on 4 vCPUs (Intel Xeon).", "r²SCAN single point with independent-particle optics (20 atoms, 72 k-points, 1 k-point for the optics, 29 empty bands): 40 s on 4 vCPUs (Intel Xeon).", "Together these used 34 vCPU-minutes."]}}